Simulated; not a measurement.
{"formula": "C6H7ClO3", "space_group": "Pnma", "property": "spin–orbit splittings at the band edges", "method": {"name": "r²SCAN with spin–orbit coupling", "program": "dft", "known_error": "In our tests on 11 semiconductors with no atom heavier than tellurium, r²SCAN's split-off energies were typically 5% under the measured ones (in Carrier and Wei, arXiv:cond-mat/0403409), while its gaps are usually too narrow, and its spin splittings have had only one test against measurement (Sakano et al., arXiv:1205.3005)."}, "notes": ["The bands, and so the gap, were made self-consistent with spin–orbit coupling, with no atom moved.", "The crystal has an inversion, which with time reversal keeps every level twofold, so no band's spins are split.", "The remaining notes are on the crystal's structure and ground state.", "In a crystal of molecules, the gap in r²SCAN+rVV10 was typically 35 to 45% narrower than by G₀W₀ in our tests."], "structure": {"cell": {"a": 9.607, "b": 6.361, "c": 11.071}, "sites": [["C", "4c", 0.0681, 0.25, 0.0417], ["C", "4c", 0.1095, 0.25, 0.2664], ["C", "4c", 0.1255, 0.25, 0.9243], ["C", "4c", 0.1564, 0.25, 0.1397], ["C", "4c", 0.2709, 0.25, 0.9126], ["C", "4c", 0.35, 0.25, 0.0141], ["H", "4c", 0.0912, 0.25, 0.7529], ["H", "4c", 0.1981, 0.25, 0.3275], ["H", "4c", 0.3191, 0.25, 0.8241], ["H", "4c", 0.3743, 0.25, 0.5117], ["H", "4c", 0.4627, 0.25, 0.0147], ["H", "8d", 0.0443, 0.1122, 0.2834], ["O", "4c", 0.0385, 0.25, 0.833], ["O", "4c", 0.2941, 0.25, 0.1237], ["O", "4c", 0.4308, 0.25, 0.437], ["Cl", "4c", 0.1831, 0.25, 0.6033]], "relaxed_in": "r²SCAN+rVV10", "starting_structure": "a measured one from the Crystallography Open Database"}, "values": {"r²SCAN_gap_without_the_coupling_eV": 3.18, "r²SCAN_gap_with_the_coupling_eV": 3.18, "valence_top_at": "Γ", "conduction_bottom_at": "Γ", "valence_spin_splitting_meV": 0, "valence_spin_splitting_coefficient_α_eV_Å": 0, "conduction_spin_splitting_meV": 0, "conduction_spin_splitting_coefficient_α_eV_Å": 0}, "ground_state": {"method": "r²SCAN+rVV10", "program": "dft", "energy_above_hull_meV_per_atom": 224, "magnetic_order": "none"}, "notes_on_the_results": {"notes": ["Without the coupling, neither edge is a threefold level that lies clear of the other bands, so no split-off energy is given.", "The remaining notes are on the crystal's structure and ground state.", "Its volume ends 5% smaller than in the measured structure from which it began. The calculation leaves out thermal and zero-point expansion."]}, "run_times": {"this_property": ["r²SCAN single point (68 atoms, 12 k-points): 16 s on 4 vCPUs (AMD EPYC).", "r²SCAN single point (68 atoms, 60 k-points): 13 s on 16 vCPUs (AMD EPYC).", "r²SCAN single point with band energies, 2 runs (68 atoms, 12 k-points): 10 s (bands at 4 k-points) and 45 s (bands at 54 k-points) on 16 vCPUs.", "r²SCAN+SOC single point with band energies (68 atoms, 12 k-points, with a search for the band edges over many further k-points): 22 s on 16 vCPUs (AMD EPYC).", "Together these used 25 vCPU-minutes."]}}